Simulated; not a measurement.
{"formula": "SrRhPdSnSb", "space_group": "P4/nmm", "property": "Bader charges", "method": {"name": "r²SCAN, with Bader's analysis of the density", "program": "our DFT code", "known_error": "In our tests on over 100 crystals, our DFT code's and VASP's mean charges of an element differed by 0.01 e in the median, and by about 0.3 e at most, in perchlorates, where our DFT code's match a calculation with all the electrons."}, "notes": ["A Bader charge is not an oxidation state: in a salt it's usually smaller, and in an alloy it also counts how the atoms share the space.", "Our own script averages the atoms' charges, and gives any maximum of the density on a bond between two like atoms of a non-metal or metalloid to those atoms.", "Electrons between the atoms, as in an electride, count as an atom's unless the density has a maximum there.", "The values leave out spin–orbit coupling.", "The remaining notes are on the crystal's structure and ground state.", "The magnetic orders were compared without spin–orbit coupling, which is strong on Rh, and can change which is lowest."], "caution": "The crystal's structure or ground state is in some doubt; see the notes after the results.", "values": {"mean_charges_e": {"Sr": 1.42, "Rh": -0.61, "Pd": -0.96, "Sn": 0.17, "Sb": -0.02}, "mean_basin_volumes_Å3": {"Sr": 19.0, "Rh": 21.4, "Pd": 24.1, "Sn": 23.4, "Sb": 24.6}}, "structure": {"origin_choice": 2, "cell": {"a": 4.483, "c": 11.189}, "sites": [["Sr", "2c", 0.25, 0.25, 0.2449], ["Rh", "2a", 0.75, 0.25, 0], ["Pd", "2c", 0.25, 0.25, 0.6386], ["Sn", "2b", 0.75, 0.25, 0.5], ["Sb", "2c", 0.25, 0.25, 0.8767]], "relaxed_in": "r²SCAN", "starting_structure": "a calculated one from the Open Quantum Materials Database"}, "ground_state": {"method": "r²SCAN", "program": "our DFT code", "energy_above_hull_meV_per_atom": 8, "magnetic_order": "antiferromagnetic", "kind_of_order_is_decided_in_this_method": false}, "notes_on_the_results": {"notes": ["The remaining notes are on the crystal's structure and ground state.", "The magnetic order is undecided, since the lowest states are too close to rank with confidence. DFT often gives a metal weak moments that the real one lacks, so this one's may not be real."]}, "run_times": {"this_property": ["Our DFT code, r²SCAN single point with Bader charges (20 atoms, 256 k-points, spin-polarised): 52 s on 16 vCPUs (AMD EPYC)."]}}